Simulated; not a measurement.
{"pair": "Al–V", "atomic_numbers": [13, 23], "series": ["Short-range repulsion between Al and another atom", "Short-range repulsion between V and another atom"], "about": "The energy of two neutral atoms as they're pushed together, over that of the separate atoms in the same method. It sets how an ion scatters and slows in plasma etching, sputtering and implantation. Each value is that of the lowest electronic state found with the nuclei at rest. A real collision can be too fast to stay in that state, and can eject electrons, and in a solid the neighbours change the last few eV.", "method": "All-electron calculations in PySCF, spin-unrestricted, with scalar relativity (spin-free X2C), Gaussian nuclei, density fitting and no spin–orbit coupling. The basis is Dyall's uncontracted all-electron triple-zeta one, to which we added even-tempered diffuse functions, and d and f functions in its gaps. It has no counterpoise correction. Of the functionals, r²SCAN is the main one, and only ωB97M-V has a term for dispersion.", "search": "At each distance r²SCAN searched the spins and the numbers of filled σ, π, δ and φ orbitals, in the like double-zeta basis, with real orbitals and the symmetry C2v. It moved one electron at a time, tried the neighbouring distances' configurations and orbitals, and tried opposite spins on the two atoms. The other methods ranked up to twelve of its configurations within 2 eV of its lowest, in that basis. Its own lowest few and each of theirs were then run in the triple-zeta basis, where each method gives its lowest. They all start from r²SCAN's orbitals, so they can miss a state that it puts higher or lacks, as where Hartree–Fock would part the two spins further, or slide into another of the same symmetry. No solution's stability was tested, so one may be a saddle point, and too high. For each free atom, up to eight within 2 eV were run in every method. A d-block atom was also run from every high-spin filling of its s and d orbitals, and of their hybrids. Under about 100 eV, Hartree–Fock then made a like search of its own for the pair, and gives the lower of its two results. MP2 and CCSD(T) weren't run on that search's states.", "correlated_methods": "CCSD(T) is unrestricted MP2 in the triple-zeta basis, plus the difference between CCSD(T) and MP2 in the double-zeta one, without its highest empty orbitals. For the pair it's the lowest over the configurations that are lowest in r²SCAN, ωB97M-V or MP2. A run with an amplitude over 0.6 has broken down, and isn't counted, for the pair or for an atom. CCSD(T) also needs the same Hartree–Fock determinant in both bases. So under 100 eV it isn't given where a jump in the difference between their MP2 correlation energies suggests otherwise, as at about 0.2% of points. MP2 and CCSD(T) correlate all 36 electrons.", "formulas": "ZBL, Kr–C and Molière aren't calculations of this pair. They're the general screened Coulomb formulas that simulators of sputtering and implantation use, with the last two on Firsov's screening length, as in SDTrimSP's manual (Mutzke et al., report IPP 2019-02).", "numerical_checks": "A sample of 89 pairs was searched again, about twice as widely. Atoms with open d shells are the hardest to search, and there is one such atom in 39 of those pairs, and two in 14. Of the sample's 1845 distances, the second search was over 0.05 eV lower at 5 (at worst by 0.08 eV, for Mg–La at 2.2 Å, or 4% of its energy of 2.11 eV), and the first at 4 (at worst by 0.12 eV, for Br–Zr at 2 Å, or 7.1% of its energy of -1.67 eV). At 24 test geometries of 12 pairs, a much finer grid, exact integrals on the same density, and dropping fewer nearly dependent functions each moved r²SCAN's repulsion by at most 0.004 eV, and at most 0.7%.", "lab_check": "This sort of pair hasn't been checked against measurements, which we have only for pairs of noble gases. Pairs of noble gases missed our check against 26 curves of 14 pairs, which were fitted to the scattering of fast beams between 1954 and 1974, and mostly come from one review (Leonas, Sov. Phys. Usp. 15, 266 (1973)). At the middles of those curves, from 0.4 to 78 eV, r²SCAN's closest approach is off by a mean 5.4% (the mark was 5%, the signed mean is +3.7% and the worst 13%), CCSD(T)'s by 5.4% and the ZBL formula's by 9.7%. In its changes between pairs, of a mean 0.61 Å, r²SCAN is off by 21% (the mark was a third), with the right sign in 219 of the 222 over 0.1 Å.", "doubts": ["CCSD(T) puts the free V atom's configuration that is lowest in r²SCAN 0.3 eV over another. So the two methods' curves end in unlike atoms, and r²SCAN's last few eV are less sure, as are the formulas' errors against them."], "free_atoms_in_r²SCAN": {"Al": {"spin": 1, "highest_filled_level_eV": -3.33}, "V": {"spin": 5, "highest_filled_level_eV": -2.8, "spin_in_other_methods": {"ωB97M-V": 3, "Hartree–Fock": 3, "CCSD(T)": 3}}}, "energies_eV": [{"distance_Å": 0.15, "r²SCAN": 10382.3, "LDA": 10367.2, "PBE0": 10380.6, "ωB97M-V": 10384.4, "Hartree–Fock": 10391.5, "MP2": 10382.7, "CCSD(T)": 10384.1, "ZBL": 10184.3, "Kr–C": 10410.9, "Molière": 9982.2}, {"distance_Å": 0.2, "r²SCAN": 5931.3, "LDA": 5918.5, "PBE0": 5929.6, "ωB97M-V": 5932.8, "Hartree–Fock": 5937.6, "MP2": 5930.2, "CCSD(T)": 5931.4, "ZBL": 5883.1, "Kr–C": 6078.7, "Molière": 5863.6}, {"distance_Å": 0.25, "r²SCAN": 3746.7, "LDA": 3734.8, "PBE0": 3744.8, "ωB97M-V": 3747.7, "Hartree–Fock": 3752.0, "MP2": 3745.3, "CCSD(T)": 3746.6, "ZBL": 3689.1, "Kr–C": 3869.1, "Molière": 3782.2}, {"distance_Å": 0.3, "r²SCAN": 2562.0, "LDA": 2551.5, "PBE0": 2560.7, "ωB97M-V": 2563.1, "Hartree–Fock": 2568.5, "MP2": 2561.6, "CCSD(T)": 2562.8, "ZBL": 2444.2, "Kr–C": 2604.1, "Molière": 2600.5}, {"distance_Å": 0.35, "r²SCAN": 1760.9, "LDA": 1752.1, "PBE0": 1759.6, "ωB97M-V": 1761.5, "Hartree–Fock": 1766.8, "MP2": 1760.0, "CCSD(T)": 1761.4, "ZBL": 1686.5, "Kr–C": 1822.8, "Molière": 1871.7}, {"distance_Å": 0.4, "r²SCAN": 1226.7, "LDA": 1219.4, "PBE0": 1225.7, "ωB97M-V": 1227.1, "Hartree–Fock": 1231.3, "MP2": 1225.3, "CCSD(T)": 1226.6, "ZBL": 1201.1, "Kr–C": 1314.1, "Molière": 1392.9}, {"distance_Å": 0.45, "r²SCAN": 878.4, "LDA": 872.1, "PBE0": 877.6, "ωB97M-V": 878.7, "Hartree–Fock": 882.5, "MP2": 876.9, "CCSD(T)": 878.1, "ZBL": 877.6, "Kr–C": 969.5, "Molière": 1062.8}, {"distance_Å": 0.5, "r²SCAN": 647.5, "LDA": 641.9, "PBE0": 646.9, "ωB97M-V": 647.7, "Hartree–Fock": 651.6, "MP2": 646.2, "CCSD(T)": 647.3, "ZBL": 654.9, "Kr–C": 729.1, "Molière": 826.4}, {"distance_Å": 0.6, "r²SCAN": 381.3, "LDA": 376.3, "PBE0": 380.9, "ωB97M-V": 381.3, "Hartree–Fock": 385.9, "MP2": 380.6, "CCSD(T)": 381.5, "ZBL": 383.6, "Kr–C": 431.6, "Molière": 520.2}, {"distance_Å": 0.7, "r²SCAN": 244.8, "LDA": 240.1, "PBE0": 244.5, "ωB97M-V": 244.8, "Hartree–Fock": 250.6, "MP2": 244.9, "CCSD(T)": 245.3, "ZBL": 236.5, "Kr–C": 268.2, "Molière": 339.7}, {"distance_Å": 0.8, "r²SCAN": 163.3, "LDA": 159.2, "PBE0": 163.1, "ωB97M-V": 163.3, "Hartree–Fock": 167.5, "MP2": 162.7, "CCSD(T)": 163.6, "ZBL": 151.5, "Kr–C": 173.0, "Molière": 227.4}, {"distance_Å": 0.9, "r²SCAN": 106.1, "LDA": 103.3, "PBE0": 106.0, "ωB97M-V": 106.4, "Hartree–Fock": 108.8, "MP2": 106.0, "CCSD(T)": 106.6, "ZBL": 100.0, "Kr–C": 115.0, "Molière": 154.9}, {"distance_Å": 1.0, "r²SCAN": 67.19, "LDA": 64.44, "PBE0": 67.29, "ωB97M-V": 67.48, "Hartree–Fock": 70.32, "MP2": 67.23, "CCSD(T)": 67.75, "ZBL": 67.57, "Kr–C": 78.21, "Molière": 106.9}, {"distance_Å": 1.1, "r²SCAN": 42.33, "LDA": 39.91, "PBE0": 42.51, "ωB97M-V": 42.49, "Hartree–Fock": 46.25, "MP2": 41.41, "CCSD(T)": 42.52, "ZBL": 46.57, "Kr–C": 54.21, "Molière": 74.58}, {"distance_Å": 1.2, "r²SCAN": 27.14, "LDA": 25.04, "PBE0": 27.37, "ωB97M-V": 27.27, "Hartree–Fock": 31.26, "MP2": 26.19, "CCSD(T)": 27.32, "ZBL": 32.64, "Kr–C": 38.14, "Molière": 52.46}, {"distance_Å": 1.3, "r²SCAN": 17.62, "LDA": 15.97, "PBE0": 17.98, "ωB97M-V": 17.81, "Hartree–Fock": 21.47, "MP2": 16.94, "CCSD(T)": 18.07, "ZBL": 23.22, "Kr–C": 27.15, "Molière": 37.16}, {"distance_Å": 1.4, "r²SCAN": 11.6, "LDA": 10.09, "PBE0": 12.0, "ωB97M-V": 11.87, "Hartree–Fock": 15.0, "MP2": 10.66, "CCSD(T)": 11.86, "ZBL": 16.75, "Kr–C": 19.52, "Molière": 26.48}, {"distance_Å": 1.5, "r²SCAN": 7.642, "LDA": 6.278, "PBE0": 7.981, "ωB97M-V": 7.886, "Hartree–Fock": 10.65, "MP2": 7.543, "CCSD(T)": 8.106, "ZBL": 12.23, "Kr–C": 14.15, "Molière": 18.97}, {"distance_Å": 1.6, "r²SCAN": 5.001, "LDA": 3.761, "PBE0": 5.307, "ωB97M-V": 5.241, "Hartree–Fock": 7.628, "MP2": 5.382, "CCSD(T)": 5.418, "ZBL": 9.035, "Kr–C": 10.32, "Molière": 13.65}, {"distance_Å": 1.8, "r²SCAN": 1.417, "LDA": 0.555, "PBE0": 1.713, "ωB97M-V": 1.92, "Hartree–Fock": 3.904, "MP2": 1.677, "CCSD(T)": 2.067, "ZBL": 5.089, "Kr–C": 5.577, "Molière": 7.147}, {"distance_Å": 2.0, "r²SCAN": -0.516, "LDA": -1.319, "PBE0": -0.216, "ωB97M-V": 0.032, "Hartree–Fock": 1.924, "MP2": 0.176, "CCSD(T)": 0.143, "ZBL": 2.975, "Kr–C": 3.061, "Molière": 3.789}, {"distance_Å": 2.2, "r²SCAN": -1.419, "LDA": -2.151, "PBE0": -1.091, "ωB97M-V": -0.826, "Hartree–Fock": 0.898, "MP2": -0.509, "CCSD(T)": -0.747, "ZBL": 1.794, "Kr–C": 1.701, "Molière": 2.029}], "closest_approach": {"about": "The turning point of a head-on collision with that energy in the centre-of-mass frame, by interpolating each method's energies.", "values": [{"energy_eV": 1, "distance_Å": {"r²SCAN": 1.834, "LDA": 1.765, "PBE0": 1.859, "ωB97M-V": 1.881, "Hartree–Fock": 2.173, "MP2": 1.871, "CCSD(T)": 1.894, "ZBL": 2.445, "Kr–C": 2.383, "Molière": 2.43}, "formulas'_errors_in_%_of_r²SCAN's_distance": {"ZBL": 33.4, "Kr–C": 30.0, "Molière": 32.5}, "of_the_methods_but_Hartree–Fock": {"spread_in_%_of_r²SCAN's_distance": 7.0, "against_ZBL": "all stop the atoms closer together"}}, {"energy_eV": 3, "distance_Å": {"r²SCAN": 1.697, "LDA": 1.638, "PBE0": 1.714, "ωB97M-V": 1.721, "Hartree–Fock": 1.876, "MP2": 1.711, "CCSD(T)": 1.732, "ZBL": 1.997, "Kr–C": 2.007, "Molière": 2.074}, "formulas'_errors_in_%_of_r²SCAN's_distance": {"ZBL": 17.7, "Kr–C": 18.3, "Molière": 22.3}, "of_the_methods_but_Hartree–Fock": {"spread_in_%_of_r²SCAN's_distance": 5.6, "against_ZBL": "all stop the atoms closer together"}}, {"energy_eV": 10, "distance_Å": {"r²SCAN": 1.436, "LDA": 1.402, "PBE0": 1.445, "ωB97M-V": 1.442, "Hartree–Fock": 1.519, "MP2": 1.417, "CCSD(T)": 1.444, "ZBL": 1.566, "Kr–C": 1.61, "Molière": 1.696}, "formulas'_errors_in_%_of_r²SCAN's_distance": {"ZBL": 9.1, "Kr–C": 12.2, "Molière": 18.1}, "of_the_methods_but_Hartree–Fock": {"spread_in_%_of_r²SCAN's_distance": 3.0, "against_ZBL": "all stop the atoms closer together"}}, {"energy_eV": 30, "distance_Å": {"r²SCAN": 1.177, "LDA": 1.161, "PBE0": 1.179, "ωB97M-V": 1.178, "Hartree–Fock": 1.211, "MP2": 1.17, "CCSD(T)": 1.178, "ZBL": 1.224, "Kr–C": 1.27, "Molière": 1.363}, "formulas'_errors_in_%_of_r²SCAN's_distance": {"ZBL": 4.0, "Kr–C": 7.9, "Molière": 15.8}, "of_the_methods_but_Hartree–Fock": {"spread_in_%_of_r²SCAN's_distance": 1.5, "against_ZBL": "all stop the atoms closer together"}}, {"energy_eV": 100, "distance_Å": {"r²SCAN": 0.913, "LDA": 0.907, "PBE0": 0.913, "ωB97M-V": 0.914, "Hartree–Fock": 0.919, "MP2": 0.913, "CCSD(T)": 0.915, "ZBL": 0.9, "Kr–C": 0.936, "Molière": 1.018}, "formulas'_errors_in_%_of_r²SCAN's_distance": {"ZBL": -1.4, "Kr–C": 2.4, "Molière": 11.5}, "of_the_methods_but_Hartree–Fock": {"spread_in_%_of_r²SCAN's_distance": 0.8, "against_ZBL": "all stop the atoms farther apart"}}, {"energy_eV": 300, "distance_Å": {"r²SCAN": 0.653, "LDA": 0.649, "PBE0": 0.652, "ωB97M-V": 0.653, "Hartree–Fock": 0.657, "MP2": 0.652, "CCSD(T)": 0.653, "ZBL": 0.65, "Kr–C": 0.676, "Molière": 0.73}, "formulas'_errors_in_%_of_r²SCAN's_distance": {"ZBL": -0.4, "Kr–C": 3.5, "Molière": 11.9}, "of_the_methods_but_Hartree–Fock": {"spread_in_%_of_r²SCAN's_distance": 0.6, "against_ZBL": "they disagree on the sign"}}, {"energy_eV": 1000, "distance_Å": {"r²SCAN": 0.4301, "LDA": 0.4291, "PBE0": 0.4299, "ωB97M-V": 0.4301, "Hartree–Fock": 0.4307, "MP2": 0.4298, "CCSD(T)": 0.43, "ZBL": 0.4287, "Kr–C": 0.4448, "Molière": 0.4618}, "formulas'_errors_in_%_of_r²SCAN's_distance": {"ZBL": -0.3, "Kr–C": 3.4, "Molière": 7.4}, "of_the_methods_but_Hartree–Fock": {"spread_in_%_of_r²SCAN's_distance": 0.2, "against_ZBL": "all stop the atoms farther apart"}}, {"energy_eV": 3000, "distance_Å": {"r²SCAN": 0.2787, "LDA": 0.2782, "PBE0": 0.2787, "ωB97M-V": 0.2788, "Hartree–Fock": 0.279, "MP2": 0.2787, "CCSD(T)": 0.2788, "ZBL": 0.2744, "Kr–C": 0.2815, "Molière": 0.2801}, "formulas'_errors_in_%_of_r²SCAN's_distance": {"ZBL": -1.6, "Kr–C": 1.0, "Molière": 0.5}, "of_the_methods_but_Hartree–Fock": {"spread_in_%_of_r²SCAN's_distance": 0.2, "against_ZBL": "all stop the atoms farther apart"}}]}, "momentum_transfer_cross_section": {"about": "The classical scattering integral of 1 − cos θ over the impact area, at that energy in the centre-of-mass frame, by our own quadrature. A calculated curve counts only where it's positive, so the pair's attraction is left out. The nuclear stopping is the energy that the moving atom loses to one at rest, integrated over the impact area, and so is that area times half its loss in a head-on collision. It's for the elements' mean masses, and leaves out electronic stopping.", "values": [{"energy_eV": 100, "area_Å²": {"r²SCAN": 3.09, "LDA": 3.04, "PBE0": 3.09, "ωB97M-V": 3.09, "MP2": 3.08, "CCSD(T)": 3.09, "ZBL": 3.1, "Kr–C": 3.35, "Molière": 3.94}, "formulas'_errors_in_%_of_r²SCAN's_area": {"ZBL": 0.2, "Kr–C": 8.5, "Molière": 27.6}, "nuclear_stopping": {"Al on V": {"energy_in_the_laboratory_eV": 153, "eV_Å²": {"r²SCAN": 214.0, "ZBL": 214.0}}, "V on Al": {"energy_in_the_laboratory_eV": 289, "eV_Å²": {"r²SCAN": 404.0, "ZBL": 405.0}}}}, {"energy_eV": 300, "area_Å²": {"r²SCAN": 1.75, "LDA": 1.72, "PBE0": 1.74, "ωB97M-V": 1.75, "MP2": 1.74, "CCSD(T)": 1.75, "ZBL": 1.68, "Kr–C": 1.82, "Molière": 2.15}, "formulas'_errors_in_%_of_r²SCAN's_area": {"ZBL": -3.8, "Kr–C": 4.1, "Molière": 23.2}, "nuclear_stopping": {"Al on V": {"energy_in_the_laboratory_eV": 459, "eV_Å²": {"r²SCAN": 363.0, "ZBL": 349.0}}, "V on Al": {"energy_in_the_laboratory_eV": 866, "eV_Å²": {"r²SCAN": 685.0, "ZBL": 658.0}}}}, {"energy_eV": 1000, "area_Å²": {"r²SCAN": 0.772, "LDA": 0.768, "PBE0": 0.772, "ωB97M-V": 0.772, "MP2": 0.772, "CCSD(T)": 0.772, "ZBL": 0.77, "Kr–C": 0.832, "Molière": 0.937}, "formulas'_errors_in_%_of_r²SCAN's_area": {"ZBL": -0.3, "Kr–C": 7.7, "Molière": 21.3}, "nuclear_stopping": {"Al on V": {"energy_in_the_laboratory_eV": 1530, "eV_Å²": {"r²SCAN": 535.0, "ZBL": 533.0}}, "V on Al": {"energy_in_the_laboratory_eV": 2888, "eV_Å²": {"r²SCAN": 1010.0, "ZBL": 1010.0}}}}, {"energy_eV": 3000, "area_Å²": {"r²SCAN": 0.347, "LDA": 0.346, "PBE0": 0.347, "ωB97M-V": 0.347, "MP2": 0.347, "CCSD(T)": 0.347, "ZBL": 0.337, "Kr–C": 0.359, "Molière": 0.372}, "formulas'_errors_in_%_of_r²SCAN's_area": {"ZBL": -2.9, "Kr–C": 3.5, "Molière": 7.2}, "nuclear_stopping": {"Al on V": {"energy_in_the_laboratory_eV": 4589, "eV_Å²": {"r²SCAN": 721.0, "ZBL": 700.0}}, "V on Al": {"energy_in_the_laboratory_eV": 8664, "eV_Å²": {"r²SCAN": 1360.0, "ZBL": 1320.0}}}}]}, "electronic_states": {"about": "In r²SCAN. The screening is the energy as a share of the bare nuclei's repulsion. The spin is the excess of electrons with one spin over those with the other, or 2S. Where S² is well over S(S + 1), the determinant mixes several spin states, and its spin needn't be the true ground state's. Other methods' spins are given where their lowest configuration's differs. A dipole is positive if the second atom's end is. The next configuration's energy is over the lowest's, and is given only where one that was run lies within 1 eV. It has to differ in its numbers of σ, π, δ or φ electrons, or of doubly filled orbitals.", "values": [{"distance_Å": 0.15, "screening": 0.362, "electrons": "18 σ, 14 π, 4 δ", "spin": 2, "S²": 2.01, "highest_filled_level_eV": -5.28, "dipole_D": -2.82, "next_configuration_eV": 0.19, "starts_tried": 10}, {"distance_Å": 0.2, "screening": 0.276, "electrons": "17 σ, 15 π, 4 δ", "spin": 2, "S²": 2.03, "highest_filled_level_eV": -4.66, "dipole_D": 0.83, "next_configuration_eV": 0.18, "starts_tried": 13}, {"distance_Å": 0.25, "screening": 0.218, "electrons": "17 σ, 15 π, 4 δ", "spin": 2, "S²": 2.01, "highest_filled_level_eV": -4.63, "dipole_D": 1.27, "next_configuration_eV": 0.98, "starts_tried": 14}, {"distance_Å": 0.3, "screening": 0.179, "electrons": "17 σ, 15 π, 4 δ", "spin": 2, "S²": 2.01, "highest_filled_level_eV": -4.63, "dipole_D": 1.25, "starts_tried": 16}, {"distance_Å": 0.35, "screening": 0.143, "electrons": "18 σ, 14 π, 4 δ", "spin": 2, "S²": 2.0, "highest_filled_level_eV": -3.62, "dipole_D": 5.06, "starts_tried": 11}, {"distance_Å": 0.4, "screening": 0.114, "electrons": "18 σ, 14 π, 4 δ", "spin": 2, "S²": 2.01, "highest_filled_level_eV": -4.05, "dipole_D": 5.1, "starts_tried": 11}, {"distance_Å": 0.45, "screening": 0.0918, "electrons": "18 σ, 14 π, 4 δ", "spin": 2, "S²": 2.01, "highest_filled_level_eV": -4.54, "dipole_D": 4.98, "starts_tried": 10}, {"distance_Å": 0.5, "screening": 0.0752, "electrons": "18 σ, 14 π, 4 δ", "spin": 2, "S²": 2.01, "highest_filled_level_eV": -4.91, "dipole_D": 4.76, "starts_tried": 11}, {"distance_Å": 0.6, "screening": 0.0531, "electrons": "18 σ, 14 π, 4 δ", "spin": 2, "S²": 2.01, "highest_filled_level_eV": -5.24, "dipole_D": 3.84, "starts_tried": 15}, {"distance_Å": 0.7, "screening": 0.0398, "electrons": "18 σ, 14 π, 4 δ", "spin": 2, "S²": 2.01, "highest_filled_level_eV": -4.93, "dipole_D": 2.22, "starts_tried": 19}, {"distance_Å": 0.8, "screening": 0.0303, "electrons": "18 σ, 15 π, 3 δ", "spin": 4, "S²": 6.04, "highest_filled_level_eV": -3.73, "dipole_D": 2.0, "spin_in_other_methods": {"LDA": 2, "PBE0": 2, "ωB97M-V": 2, "Hartree–Fock": 6, "MP2": 2, "CCSD(T)": 2}, "next_configuration_eV": 0.03, "starts_tried": 21}, {"distance_Å": 0.9, "screening": 0.0222, "electrons": "18 σ, 15 π, 3 δ", "spin": 4, "S²": 6.04, "highest_filled_level_eV": -3.36, "dipole_D": 1.85, "spin_in_other_methods": {"Hartree–Fock": 6}, "next_configuration_eV": 0.11, "starts_tried": 28}, {"distance_Å": 1.0, "screening": 0.0156, "electrons": "18 σ, 16 π, 2 δ", "spin": 2, "S²": 2.69, "highest_filled_level_eV": -3.14, "dipole_D": 2.55, "spin_in_other_methods": {"Hartree–Fock": "6, though it failed on another state, which may be lower", "MP2": "4, though it failed on another state, which may be lower", "CCSD(T)": "4, though it failed on another state, which may be lower"}, "next_configuration_eV": 0.13, "starts_tried": 21}, {"distance_Å": 1.1, "screening": 0.0108, "electrons": "18 σ, 16 π, 2 δ", "spin": 2, "S²": 2.24, "highest_filled_level_eV": -3.19, "dipole_D": 2.55, "spin_in_other_methods": {"Hartree–Fock": 6}, "next_configuration_eV": 0.34, "starts_tried": 27}, {"distance_Å": 1.2, "screening": 0.00757, "electrons": "18 σ, 16 π, 2 δ", "spin": 2, "S²": 2.13, "highest_filled_level_eV": -2.87, "dipole_D": 2.81, "next_configuration_eV": 0.03, "starts_tried": 20}, {"distance_Å": 1.3, "screening": 0.00532, "electrons": "19 σ, 16 π, 1 δ", "spin": 2, "S²": 2.03, "highest_filled_level_eV": -3.46, "dipole_D": 3.59, "spin_in_other_methods": {"Hartree–Fock": 6}, "next_configuration_eV": 0.28, "starts_tried": 21}, {"distance_Å": 1.4, "screening": 0.00377, "electrons": "19 σ, 16 π, 1 δ", "spin": 2, "S²": 2.04, "highest_filled_level_eV": -3.5, "dipole_D": 3.75, "spin_in_other_methods": {"Hartree–Fock": 6}, "next_configuration_eV": 0.47, "starts_tried": 18}, {"distance_Å": 1.5, "screening": 0.00266, "electrons": "19 σ, 16 π, 1 δ", "spin": 2, "S²": 2.11, "highest_filled_level_eV": -3.65, "dipole_D": 3.55, "spin_in_other_methods": {"Hartree–Fock": 6, "MP2": 0}, "next_configuration_eV": 0.36, "starts_tried": 22}, {"distance_Å": 1.6, "screening": 0.00186, "electrons": "19 σ, 16 π, 1 δ", "spin": 2, "S²": 2.22, "highest_filled_level_eV": -3.5, "dipole_D": 3.56, "spin_in_other_methods": {"Hartree–Fock": 6, "MP2": 6}, "next_configuration_eV": 0.13, "starts_tried": 23}, {"distance_Å": 1.8, "screening": 0.000593, "electrons": "20 σ, 14 π, 2 δ", "spin": 6, "S²": 12.01, "highest_filled_level_eV": -3.75, "dipole_D": 1.15, "spin_in_other_methods": {"MP2": 2}, "next_configuration_eV": 0.18, "starts_tried": 23}, {"distance_Å": 2.0, "screening": -0.00024, "electrons": "20 σ, 14 π, 2 δ", "spin": 6, "S²": 12.01, "highest_filled_level_eV": -3.54, "dipole_D": 1.58, "next_configuration_eV": 0.35, "starts_tried": 22}, {"distance_Å": 2.2, "screening": -0.000725, "electrons": "20 σ, 14 π, 2 δ", "spin": 6, "S²": 12.01, "highest_filled_level_eV": -3.44, "dipole_D": 1.86, "spin_in_other_methods": {"ωB97M-V": 4, "MP2": 4}, "next_configuration_eV": 0.45, "starts_tried": 20}]}, "convergence_with_the_basis": [{"distance_Å": 0.3, "r²SCAN_eV": {"double_zeta": 2593.7, "triple_zeta": 2562.0, "quadruple_zeta": 2560.4}, "triple_over_quadruple_in_%": 0.1}, {"distance_Å": 0.7, "r²SCAN_eV": {"double_zeta": 248.5, "triple_zeta": 244.8, "quadruple_zeta": 244.5}, "triple_over_quadruple_in_%": 0.1}, {"distance_Å": 1.2, "r²SCAN_eV": {"double_zeta": 27.25, "triple_zeta": 27.14, "quadruple_zeta": 27.13}, "triple_over_quadruple_in_%": 0.0}, {"distance_Å": 1.6, "r²SCAN_eV": {"double_zeta": 4.991, "triple_zeta": 5.001, "quadruple_zeta": 4.997}, "triple_over_quadruple_in_%": 0.1}], "against_VASP": {"about": "How close VASP's PAW files can come. These are other runs than those above: r²SCAN without spin and with Fermi smearing of 0.3 eV, for the pair and its atoms, so that both codes treat spin and occupations alike. The values are free energies. VASP had its PBE-made files, a cubic box of 11 Å and the stated cutoff. Its error is against PySCF with all electrons, and includes those of its frozen cores, its overlapping spheres, its cutoff and its box, and that of PySCF's basis. The box's reached 3.5% in tests with Cs, at 3 eV. VASP's error is given as a percentage only where the all-electron repulsion is over 3 eV. A null is a run that didn't converge or finish, as VASP's may not where its spheres overlap far.", "values": [{"distance_Å": 0.7, "all_electrons_eV": 242.9, "VASP_eV": {"Al and V at 400 eV": 32.35, "Al and V_pv at 400 eV": 58.8, "Al_sv_GW and V_sv_GW at 900 eV": null}, "error_in_%": {"Al and V at 400 eV": -86.7, "Al and V_pv at 400 eV": -75.8}}, {"distance_Å": 0.8, "all_electrons_eV": 161.7, "VASP_eV": {"Al and V at 400 eV": 22.53, "Al and V_pv at 400 eV": 41.92, "Al_sv_GW and V_sv_GW at 900 eV": null}, "error_in_%": {"Al and V at 400 eV": -86.1, "Al and V_pv at 400 eV": -74.1}}, {"distance_Å": 0.9, "all_electrons_eV": 105.0, "VASP_eV": {"Al and V at 400 eV": 17.83, "Al and V_pv at 400 eV": 33.96, "Al_sv_GW and V_sv_GW at 900 eV": null}, "error_in_%": {"Al and V at 400 eV": -83.0, "Al and V_pv at 400 eV": -67.7}}, {"distance_Å": 1.0, "all_electrons_eV": 65.55, "VASP_eV": {"Al and V at 400 eV": 15.32, "Al and V_pv at 400 eV": 29.09, "Al_sv_GW and V_sv_GW at 900 eV": 44.09}, "error_in_%": {"Al and V at 400 eV": -76.6, "Al and V_pv at 400 eV": -55.6, "Al_sv_GW and V_sv_GW at 900 eV": -32.7}}, {"distance_Å": 1.1, "all_electrons_eV": 40.48, "VASP_eV": {"Al and V at 400 eV": 13.51, "Al and V_pv at 400 eV": 24.42, "Al_sv_GW and V_sv_GW at 900 eV": 36.06}, "error_in_%": {"Al and V at 400 eV": -66.6, "Al and V_pv at 400 eV": -39.7, "Al_sv_GW and V_sv_GW at 900 eV": -10.9}}, {"distance_Å": 1.2, "all_electrons_eV": 25.16, "VASP_eV": {"Al and V at 400 eV": 11.69, "Al and V_pv at 400 eV": 19.11, "Al_sv_GW and V_sv_GW at 900 eV": 25.01}, "error_in_%": {"Al and V at 400 eV": -53.5, "Al and V_pv at 400 eV": -24.0, "Al_sv_GW and V_sv_GW at 900 eV": -0.6}}, {"distance_Å": 1.3, "all_electrons_eV": 15.79, "VASP_eV": {"Al and V at 400 eV": 9.565, "Al and V_pv at 400 eV": 13.85, "Al_sv_GW and V_sv_GW at 900 eV": 16.04}, "error_in_%": {"Al and V at 400 eV": -39.4, "Al and V_pv at 400 eV": -12.3, "Al_sv_GW and V_sv_GW at 900 eV": 1.6}}, {"distance_Å": 1.4, "all_electrons_eV": 9.908, "VASP_eV": {"Al and V at 400 eV": 7.241, "Al and V_pv at 400 eV": 9.381, "Al_sv_GW and V_sv_GW at 900 eV": 10.07}, "error_in_%": {"Al and V at 400 eV": -26.9, "Al and V_pv at 400 eV": -5.3, "Al_sv_GW and V_sv_GW at 900 eV": 1.6}}, {"distance_Å": 1.5, "all_electrons_eV": 6.056, "VASP_eV": {"Al and V at 400 eV": 4.995, "Al and V_pv at 400 eV": 5.948, "Al_sv_GW and V_sv_GW at 900 eV": 6.133}, "error_in_%": {"Al and V at 400 eV": -17.5, "Al and V_pv at 400 eV": -1.8, "Al_sv_GW and V_sv_GW at 900 eV": 1.3}}, {"distance_Å": 1.6, "all_electrons_eV": 3.438, "VASP_eV": {"Al and V at 400 eV": 3.051, "Al and V_pv at 400 eV": 3.44, "Al_sv_GW and V_sv_GW at 900 eV": 3.471}, "error_in_%": {"Al and V at 400 eV": -11.3, "Al and V_pv at 400 eV": 0.0, "Al_sv_GW and V_sv_GW at 900 eV": 1.0}}, {"distance_Å": 1.8, "all_electrons_eV": 0.346, "VASP_eV": {"Al and V at 400 eV": 0.307, "Al and V_pv at 400 eV": 0.381, "Al_sv_GW and V_sv_GW at 900 eV": 0.352}}, {"distance_Å": 2.0, "all_electrons_eV": -1.129, "VASP_eV": {"Al and V at 400 eV": -1.131, "Al and V_pv at 400 eV": -1.097, "Al_sv_GW and V_sv_GW at 900 eV": -1.125}}]}, "run_times": ["a free atom's levels in PySCF, in r²SCAN and then Hartree–Fock, to choose its frozen core, 2 runs (1 atoms): 2 to 5 s each on 16 vCPUs (AMD EPYC).", "all-electron runs of a free atom in PySCF: a search of its configurations in r²SCAN, and then LDA, PBE0, ωB97M-V, Hartree–Fock, MP2 and CCSD(T), 2 runs (1 atoms): 30 to 315 s each on 16 vCPUs (AMD EPYC).", "all-electron runs of the pair at each distance in PySCF: a search of its configurations in r²SCAN, and then LDA, PBE0, ωB97M-V, Hartree–Fock, MP2 and CCSD(T) (2 atoms): 7,837 s on 16 vCPUs (AMD EPYC).", "a search of the pair's configurations, in all-electron Hartree–Fock in PySCF (2 atoms): 966 s on 16 vCPUs (Intel Xeon).", "all-electron runs of a free atom in PySCF, from each high-spin filling of its s and d orbitals: r²SCAN, LDA, PBE0, ωB97M-V, Hartree–Fock, MP2 and CCSD(T) (1 atoms): 146 s on 16 vCPUs (AMD EPYC).", "all-electron r²SCAN single points without spin in PySCF, of the pair and its atoms (2 atoms): 103 s on 16 vCPUs (AMD EPYC)."]}